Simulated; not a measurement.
{"formula": "GeSi2O6", "space_group": "C2/c", "property": "point defect", "of": {"defect": "N on O's site", "site": ["O", "8f", 0.1092, 0.297, 0.1539]}, "method": {"name": "HSE06 supercell at one k-point, with the atoms held where r²SCAN left them after a search in PBEsol, and corrected for its size", "program": "VASP 6.6.1, with our DFT code for the band gap and the permittivities, and pydefect 0.10.1 for the correction"}, "notes": ["Only the nearest neighbours are listed, so longer bonds may be left out.", "The remaining notes are on the crystal's structure and ground state.", "The gap in r²SCAN is typically 20 to 30% too narrow, by our tests."], "caution": "Some of these results are doubtful; see the notes after them.", "values": {"host_band_gap_eV": 6.63, "stable_charges": [0, -1], "further_charges_may_be_stable": true, "transition_levels": [{"charges": "0/-1", "above_valence_band_eV": 3.54, "below_conduction_band_eV": 3.09}]}, "structure": {"cell": {"a": 10.458, "b": 10.718, "c": 5.202, "beta": 120.38}, "sites": [["Ge", "4e", 0, 0.2088, 0.25], ["Si", "8f", 0.2117, 0.4201, 0.2928], ["O", "8f", 0.1145, 0.1161, 0.5543], ["O", "8f", 0.1092, 0.297, 0.1539], ["O", "8f", 0.1745, 0.4807, 0.5319]], "relaxed_in": "r²SCAN", "starting_structure": "a calculated one from the Alexandria database"}, "ground_state": {"method": "r²SCAN", "program": "our DFT code", "energy_above_hull_meV_per_atom": 42, "magnetic_order": "none"}, "notes_on_the_results": {"notes": ["Charges from +1 to −1 were calculated, in a supercell of 72 atoms whose images lie 10.5 Å apart. There, at one mean-value k-point, away from Γ, VASP relaxed eleven defect structures with PBEsol, and then, with r²SCAN, the best at each charge that the defect held. A relaxation stops, often at its first step in the second functional, once it is predicted to gain under 4 meV more in the first or 8 meV in the second, and that gain is counted. One that runs out of steps may have up to 50 meV left. The size correction (after Kumagai and Oba) uses a static permittivity of 3.7 to 5.1 by axis. Of three sites it is on the one that is lowest at a charge of −1, by 0.04 and 0.24 eV in PBEsol. Its other charges were started only there, and on another site its levels may differ.", "VASP then ran HSE06 on three of the defect's structures and on the perfect cell, with the atoms held. Those are the states that were stable in r²SCAN or might become so, and the hybrid hasn't tested any other charge. The valence-band top is the perfect cell's highest level, moved by r²SCAN's step from its k-point to the true top, and the gap of 6.6 eV is HSE06's by our DFT code.", "The study in r²SCAN has these doubts. At a charge of +1, but for the move of the valence-band top to HSE06's, holes are bound hardly more deeply than in the perfect crystal, if at all, and may lie on the host. So that charge isn't counted. Whether a charge more positive than 0 is stable isn't known, since that turns on an energy that this method can't give. The hybrid ran only on its structures, so a level beside a charge of +1 isn't settled here either.", "As the Fermi level rises through the gap, the defect's charge goes from 0 to −1. (0/−1) lies 3.54 eV above the valence-band top and 3.09 eV below the conduction-band bottom. No positive state was found to be stable in the gap (though the crossing (+1/0) lies only 0.46 eV inside the valence band).", "Counting from the valence-band top, the study from r²SCAN's energies, in the same gap, has (+1/0) at 0.06 eV; (0/−1) at 3.56 eV. Not all of that study's levels are settled.", "At a charge of −1, it has 1 Si at 1.63 Å and 1 Ge at 1.73 Å, where O had 1 Si at 1.62 Å and 1 Ge at 1.74 Å. At a charge of 0, with one unpaired electron and 84% of the atoms' spin on one N, it has 1 Si at 1.71 Å and 1 Ge at 1.82 Å, where O had 1 Si at 1.62 Å and 1 Ge at 1.74 Å.", "At a charge of +1, HSE06 leaves a force of 1.5 eV/Å, net of any in the perfect cell, on an atom of a localised state that misses being stable by 0.46 eV, so that state might gain up to some tenths of an eV by relaxing.", "HSE06 often makes so wide a gap too narrow, by a few tenths of an eV or, in the widest, by over 2 eV, so levels may lie further from one edge or both than is given, and one just inside the true gap may be missed.", "The remaining notes are on the crystal's structure and ground state.", "The crystal's relaxation moved far from the starting structure."], "on_the_method": {"known_error": "Only two deep acceptors' levels were checked, which were 0.06 and 0.13 eV deeper than measured."}}, "run_times": {"this_property": ["Our DFT code, r²SCAN single point (18 atoms, 45 k-points): 8 s on 4 vCPUs (Intel Xeon 6975P-C).", "Our DFT code, HSE06 single point (18 atoms, 24 k-points): 36 s on 16 vCPUs (AMD EPYC).", "Our DFT code, r²SCAN single point with band energies (18 atoms, 90 k-points, bands at 4 k-points): 16 s on 4 vCPUs (AMD EPYC).", "Our DFT code, r²SCAN DFPT Γ-point phonons, permittivity and Born charges with their ground state (18 atoms, 45 k-points, further k-points of its own for the field's response): 29 s on 16 vCPUs (AMD EPYC).", "pydefect, finite-size charge corrections, 12 runs: 2 to 3 s each on 4 vCPUs, summing to 29 s.", "Its runs, timed or not, include those on the perfect crystal, and the semilocal search for the defect's structures."]}}